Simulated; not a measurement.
{"material": "amorphous Al₂O₃", "defect": "Br in place of O", "method": "These results are calculated by density functional theory, in the hybrid HSE06 unless a key names another functional. The film is modelled by 6 periodic cells, with no surface, which were chosen from 8 for a low energy and a wide gap. First the learned potential PET-MAD-S 1.6 quenched them from the melt at about 60 K/ps, with springs to keep hot anions from pairing. r²SCAN then aged each by keeping whichever of over 100 local disturbances lowered it, and r²SCAN+rVV10 relaxed it to zero stress. Plain r²SCAN then relaxed its atoms once more. Each site is a random O atom of a cell. The film only relaxes about the defect, and isn't melted or annealed with it, so an impurity that was there during growth may be bonded otherwise. Our plane-wave PAW DFT code relaxed each charge at fixed volume and spin, first in r²SCAN (500 eV) from distorted starts and from the neighbouring charges' structures, and then in HSE06 (450 eV) from the best of those, at the k-point (¼, ¼, ¼), with Γ too for the band edges. Spin–orbit coupling and zero-point motion are left out. Charged cells have Kumagai and Oba's correction, and vertical levels that of Gake et al., both in our own code, with the film's dielectric constants from perturbation theory in r²SCAN, at Γ in one to three of its cells.", "known_error": "In our tests, mostly on vacancies, H and main-group guests in oxides and nitrides, a site's thermodynamic level in HSE06 moved by 0.05 eV in VASP at the same structures (root mean square), by 0.2 in a cell four times as large, and by 0.2 with 60% more starts, which moved a mean of six sites by 0.1. Most hardly moved, and a few by 1 eV or more. Those starts moved HSE06's vertical levels by 0.4 eV, and formation energies in both HSE06 and r²SCAN by 0.2, apart from two sites in Si₃N₄. Where we compared them, HSE06's gaps of such cells lay from about 1.5 eV under measured ones (SiO₂ and AlN) to about 1 over (Nb₂O₅), so whether a level near an edge is in a real film's gap isn't settled.", "check_against_measurements": "In HSE06, eleven vertical levels in amorphous oxides were 0.9 eV from measured absorption, photoemission and detrapping energies (root mean square), which misses our bar of 0.6, though an absorption also has the attraction that these leave out. The error in a change was 1.2 eV, against 2.1 for predicting none. HSE06's thermodynamic levels in two silicate glasses failed against redox potentials in melts: under 80% of pairs were in order, and changes were worse than predicting none. A melt compensates each charge and these cells don't, and the errors follow the defect's charge, by about 1 eV for each unit.", "warnings": [], "definitions": "A level is the Fermi level at which two relaxed charges are equal in energy, whatever barrier lies between them. A vertical level keeps the atoms of its first charge, and has no attraction between electron and hole. Each method's edges are its own highest filled and lowest empty levels of the same cell with nothing added. They can be tail states, and they and the film's own traps can lie on the miscoordinated atoms that a fast quench leaves. U is the level at which a charge gains an electron less that at which it loses one. It is given only at sites where every carrier is on or beside the defect, so its mean needn't be the difference of the mean levels. A carrier counts as spread if under about half of it lies in a sphere of 15 atoms' volume. So small a cell can't hold a shallow, hydrogen-like state. A state with no unpaired electron is spin-restricted. Each method has its own state of each charge, which is the lowest that it found, except that one with a spread carrier has to be 0.7 eV lower to count, and one with a carrier trapped elsewhere 0.5 eV. Charges that weren't tried can be lower, as the film itself can trap further carriers. A bond is any contact within 0.45 Å of the covalent radii's sum that no third atom bridges at over 80°. Formation energies have the Fermi level at the method's own valence edge, and exchange atoms with solid Br₂ and O₂ molecules. They leave out what the glass itself gained, where undoing the defect shows a gain. An atom's spin or share is that in its Voronoi cell.", "charges_tried": ["+1", "0", "−1"], "site": "1 of 6", "place_angstrom": [3.57, 1.15, 7.28], "bonds_of_the_O_that_was_there_in_r2scan": "Al at 1.77, Al at 1.84, Al at 1.84 Å", "the_host_cells_atoms_by_number_of_bonds_in_r2scan": {"Al": {"4": 16, "5": 25, "6": 3}, "O": {"3": 57, "4": 9}}, "structure_before_relaxing_made_from_the_r2scan_host": {"lattice_angstrom": [[10.449, 0.259, -0.019], [0.262, 10.756, 0.165], [-0.018, 0.166, 10.526]], "positions_angstrom": {"Al1": [6.58, 10.98, 6.12], "Al2": [1.52, 3.31, 2.31], "Al3": [10.37, 10.93, 10.51], "Al4": [8.77, 9.14, 6.63], "Al5": [0.96, 8.06, 4.69], "Al6": [7.98, 6.15, 5.68], "Al7": [7.41, 5.79, 0.95], "Al8": [1.61, 1.05, 4.25], "Al9": [8.69, 9.91, 3.99], "Al10": [6.87, 8.11, 9.58], "Al11": [3.22, 6.97, 6.41], "Al12": [0.59, 3.12, 9.96], "Al13": [7.49, 10.69, 8.89], "Al14": [1.97, 8.17, 0.34], "Al15": [7.81, 3.78, 6.49], "Al16": [9.69, 1.61, 2.25], "Al17": [3.84, 7.44, 8.91], "Al18": [6.01, 8.2, 6.85], "Al19": [8.77, 5.45, 8.91], "Al20": [4.64, 2.1, 4.0], "Al21": [2.36, 0.94, 8.54], "Al22": [9.95, 7.95, 9.27], "Al23": [9.3, 7.01, 3.03], "Al24": [0.28, 5.63, 0.72], "Al25": [6.92, 1.86, 1.5], "Al26": [3.53, 3.02, 10.41], "Al27": [8.29, 2.46, 8.82], "Al28": [2.07, 0.73, 1.0], "Al29": [0.48, 2.52, 6.94], "Al30": [1.43, 8.69, 7.69], "Al31": [2.34, 6.33, 3.1], "Al32": [4.79, 7.46, 1.51], "Al33": [3.37, 9.71, 3.6], "Al34": [5.03, 2.28, 7.23], "Al35": [3.55, 10.23, 6.75], "Al36": [7.92, 4.07, 3.42], "Al37": [2.69, 4.0, 5.0], "Al38": [4.94, 5.2, 5.42], "Al39": [5.03, 4.35, 2.28], "Al40": [3.0, 4.25, 7.91], "Al41": [9.11, 1.53, 5.36], "Al42": [6.05, 3.78, 9.64], "Al43": [5.94, 10.16, 3.1], "Al44": [8.3, 9.64, 1.15], "O45": [1.94, 4.58, 3.37], "O46": [7.37, 9.26, 7.85], "O47": [2.87, 2.28, 4.47], "O48": [5.61, 1.81, 5.51], "O49": [8.24, 3.07, 4.85], "O50": [7.26, 5.09, 9.97], "O51": [0.45, 1.38, 5.6], "O52": [5.01, 6.96, 5.99], "O53": [10.07, 8.86, 7.75], "O54": [2.48, 8.13, 3.67], "O55": [6.75, 4.95, 2.36], "O56": [8.8, 0.74, 9.12], "O57": [8.7, 5.3, 7.07], "O58": [3.09, 5.77, 5.11], "O59": [8.58, 5.74, 4.06], "O60": [0.42, 1.44, 0.49], "O61": [3.13, 1.2, 10.1], "O62": [4.38, 0.35, 3.52], "O63": [6.9, 3.4, 7.97], "O64": [2.2, 10.81, 2.81], "O65": [1.96, 10.34, 7.85], "O66": [0.55, 2.14, 3.14], "O67": [9.4, 3.76, 9.33], "O68": [7.03, 10.84, 1.94], "O69": [7.63, 7.79, 6.01], "O70": [8.44, 10.92, 6.26], "O71": [6.68, 4.94, 5.61], "O72": [0.93, 1.95, 8.52], "O73": [2.21, 3.86, 9.5], "O74": [0.57, 3.97, 1.0], "O75": [9.1, 6.2, 1.45], "O76": [1.55, 7.63, 6.25], "O77": [3.39, 8.48, 7.52], "O78": [3.28, 6.01, 8.01], "O79": [5.64, 2.51, 2.51], "O80": [9.16, 0.23, 1.28], "O81": [1.66, 3.81, 6.61], "O82": [7.11, 9.7, 10.31], "O83": [8.29, 7.22, 9.16], "O84": [4.59, 4.06, 4.02], "O85": [6.38, 7.2, 0.72], "O86": [4.09, 6.06, 2.31], "O87": [1.51, 6.75, 1.33], "O88": [4.86, 3.98, 0.5], "O89": [5.26, 9.76, 6.36], "O90": [4.51, 3.19, 8.81], "O91": [9.11, 2.58, 7.05], "O92": [0.46, 6.75, 3.66], "O93": [5.56, 7.6, 8.55], "O94": [9.7, 9.16, 10.57], "O95": [8.35, 2.8, 2.16], "O96": [4.81, 8.87, 2.59], "O97": [8.56, 8.64, 2.68], "O98": [4.19, 3.9, 6.51], "O99": [6.98, 2.36, 10.28], "O100": [3.71, 7.99, 10.61], "O101": [1.62, 10.07, 10.91], "O102": [6.21, 0.95, 7.76], "O103": [2.65, 10.26, 5.2], "O104": [9.19, 0.72, 3.74], "O105": [2.79, 2.45, 1.48], "O106": [7.01, 10.05, 4.48], "O107": [9.82, 9.03, 5.05], "O108": [10.35, 6.18, 9.54], "O109": [1.44, 7.9, 9.27], "Br110": [3.57, 1.15, 7.28]}}, "gap_in_hse06_ev": 5.67, "gap_in_r2scan_ev": 4.57, "levels": [{"charges": "+1/0", "above_valence_edge_in_hse06_ev": 5.23, "below_conduction_edge_in_hse06_ev": 0.44, "above_valence_edge_in_r2scan_ev": 4.34, "notes_on_hse06": ["Here a carrier lies mainly on the film's atoms beyond the defect's first neighbours at charge 0, in a trap that the film has anyway or that the defect made."]}, {"charges": "0/−1", "above_valence_edge_in_hse06_ev": 5.14, "below_conduction_edge_in_hse06_ev": 0.53, "above_valence_edge_in_r2scan_ev": 4.34, "notes_on_hse06": ["Here a carrier lies mainly on the film's atoms beyond the defect's first neighbours at charge 0 and −1, in a trap that the film has anyway or that the defect made."]}, {"charges": "+1/−1", "above_valence_edge_in_hse06_ev": 5.19, "below_conduction_edge_in_hse06_ev": 0.48, "above_valence_edge_in_r2scan_ev": 4.34, "notes_on_hse06": ["Here a carrier lies mainly on the film's atoms beyond the defect's first neighbours at charge −1, in a trap that the film has anyway or that the defect made."]}], "states_in_hse06": [{"charge": "+1", "unpaired_electrons": 0, "lowest_of_the_charges_tried_at_fermi_levels": "below 5.19 eV", "formation_energy_in_r2scan_ev": 2.85, "correction_included_in_hse06_ev": 0.36, "bonds_of_the_added_Br": "Al at 2.31, Al at 2.39, Al at 2.42 Å", "unpaired_electrons_tried_in_either_method": [0], "starts": {"HSE06": 1, "r²SCAN": 8}, "largest_force_ev_per_angstrom": 0.024, "relaxed_positions_of_atoms_that_moved_over_0.15_angstrom": {"Al15": [7.98, 3.81, 6.45], "Al21": [2.03, 0.5, 8.96], "Al29": [0.59, 2.39, 7.0], "Al30": [1.34, 8.54, 7.66], "Al34": [5.45, 2.57, 7.24], "Al35": [3.45, 9.92, 6.66], "O65": [1.93, 10.18, 7.79], "O72": [0.82, 1.76, 8.64], "O98": [4.37, 3.96, 6.58], "O101": [1.63, 10.17, 10.59], "O103": [2.58, 10.15, 5.13], "Br110": [3.37, 1.37, 7.14]}}, {"charge": "0", "unpaired_electrons": 1, "carriers": "some trapped elsewhere in the film", "formation_energy_in_r2scan_ev": 7.19, "bonds_of_the_added_Br": "Al at 2.33, Al at 2.39, Al at 2.43 Å", "atoms_with_most_spin": [{"atom": "Al14", "spin": 0.42, "from_the_added_atom_angstrom": 5.5, "bonds": "O at 1.77, O at 1.85, O at 1.85, O at 2.00 Å"}], "unpaired_electrons_tried_in_either_method": [1], "starts": {"HSE06": 3, "r²SCAN": 15}, "largest_force_ev_per_angstrom": 0.024, "relaxed_positions_of_atoms_that_moved_over_0.15_angstrom": {"Al14": [2.05, 8.23, 0.45], "Al15": [7.96, 3.82, 6.44], "Al21": [1.99, 0.5, 8.93], "Al29": [0.58, 2.4, 6.98], "Al30": [1.36, 8.52, 7.75], "Al33": [3.32, 9.62, 3.47], "Al34": [5.44, 2.56, 7.24], "Al35": [3.43, 9.9, 6.63], "O54": [2.55, 8.01, 3.77], "O65": [1.92, 10.17, 7.75], "O72": [0.8, 1.79, 8.62], "O77": [3.37, 8.33, 7.54], "O80": [9.01, 0.35, 1.23], "O98": [4.39, 3.95, 6.59], "O101": [1.55, 10.28, 10.5], "O103": [2.57, 10.13, 5.1], "Br110": [3.36, 1.37, 7.12]}}, {"charge": "−1", "unpaired_electrons": 0, "carriers": "some trapped elsewhere in the film", "lowest_of_the_charges_tried_at_fermi_levels": "above 5.19 eV", "formation_energy_in_r2scan_ev": 11.54, "correction_included_in_hse06_ev": 0.11, "bonds_of_the_added_Br": "Al at 2.33, Al at 2.46 Å", "shortest_new_or_shortened_unbridged_contacts_between_the_films_cations": ["Al3–Al21 at 2.38 Å"], "trapped_pairs": [{"what": "a pair of electrons", "mainly_on": [{"atom": "Al21", "share": 0.32, "from_the_added_atom_angstrom": 2.5, "bonds": "O at 1.72, O at 1.73, Al at 2.38, Br at 2.46 Å"}, {"atom": "Al3", "share": 0.24, "from_the_added_atom_angstrom": 4.3, "bonds": "O at 1.79, O at 1.85, O at 1.98, O at 2.16, O at 2.28, Al at 2.38 Å"}]}], "other_minima": [{"uncorrected_energy_over_this_in_hse06_ev": 0.14, "unpaired_electrons": 0}], "unpaired_electrons_tried_in_either_method": [0, 2], "starts": {"HSE06": 2, "r²SCAN": 19}, "largest_force_ev_per_angstrom": 0.039, "relaxed_positions_of_atoms_that_moved_over_0.15_angstrom": {"Al2": [1.55, 3.46, 2.39], "Al3": [10.47, 10.67, 10.48], "Al10": [6.81, 8.02, 9.69], "Al14": [1.98, 7.97, 0.37], "Al21": [1.15, 0.32, 8.52], "Al26": [3.59, 3.14, 10.64], "Al28": [2.05, 0.46, 1.04], "Al30": [1.29, 8.47, 7.63], "Al34": [5.35, 2.51, 7.26], "Al35": [3.42, 9.97, 6.72], "Al39": [4.8, 4.28, 2.27], "Al40": [3.08, 4.15, 8.0], "O45": [1.72, 4.68, 3.6], "O46": [7.31, 9.35, 7.7], "O53": [9.96, 8.64, 7.7], "O56": [8.64, 0.71, 9.07], "O60": [0.59, 1.46, 0.61], "O61": [3.38, 1.43, 10.95], "O65": [1.59, 10.13, 7.26], "O76": [1.51, 7.45, 6.19], "O77": [3.27, 8.35, 7.56], "O87": [1.49, 6.59, 1.34], "O88": [5.01, 4.14, 0.44], "O92": [0.39, 6.87, 3.57], "O94": [9.61, 9.04, 10.63], "O100": [3.7, 7.84, 10.62], "O101": [1.67, 9.76, 11.37], "O105": [3.17, 3.44, 1.81], "Br110": [3.61, 0.41, 8.51]}}]}